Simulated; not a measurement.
{"formula": "LaRh6P4", "space_group": "P-6m2", "property": "optical response and colour of a metal", "method": {"name": "r²SCAN", "program": "dft", "known_error": "In our tests on 21 metals, its reflectance near 633 nm missed the measured one by 4 percentage points in the median, but by 19 to 28 in copper, TiN and AuAl₂, and in an earlier test by 38 in VN."}, "notes": ["The spectrum is that of independent particles, without local fields or spin–orbit coupling. The free electrons' damping isn't calculated, but taken as 0.1 eV. The transitions between bands are smeared by 0.1 eV, and their lifetimes, which would smooth peaks and dips, are left out.", "A reflectance is a flat surface's at normal incidence, and the colour is that of its mirror reflection in daylight. They and ε are means over polarisations. The film is free-standing and has that mean ε, and the sunlight is AM1.5G. The sphere is far smaller than the wavelength, and a value for a range is a mean over photon energy.", "r²SCAN misplaces the f levels of La, so the transitions from or to them are unreliable.", "The lowest plasmon is taken as the first energy at which ε₁ rises through zero with an ε₂ under 2, or under 5 if that zero is sharp. The strongest peak of energy loss can lie far higher. Over 8 eV ε₁ often grazes zero, so the plasmon can be many eV wide, and another zero could have counted. Its energy hasn't been tested against measurement."], "structure": {"cell": {"a": 6.98, "c": 3.793}, "sites": [["La", "1a", 0, 0, 0], ["Rh", "3j", 0.5318, 0.4682, 0], ["Rh", "3k", 0.1992, 0.8008, 0.5], ["P", "1c", "1/3", "2/3", 0], ["P", "3k", 0.8072, 0.1928, 0.5]], "relaxed_in": "r²SCAN", "starting_structure": "a calculated one from the Alexandria database"}, "values": {"unscreened_plasma_energy_of_free_electrons_eV": 2.84, "least_unscreened_plasma_energy_over_polarisations_eV": 2.64, "polarisation_of_plasmon_and_onset": "along c", "lowest_plasmon_eV": 18.2, "interband_onset_eV": null, "reflectance_percent": {"450 nm": 53, "550 nm": 49, "633 nm": 49, "650 nm": 48}, "permittivity_at_633_nm": {"ε1": 12, "ε2": 20}, "interband_ε2": {"0.5 eV": 31, "0.75 eV": 26, "1 eV": 23, "1.25 eV": 19, "1.5 eV": 18, "2 eV": 21, "3 eV": 15, "5 eV": 11}, "colour_CIELAB": {"L*": 76, "a*": 0, "b*": -2, "C*": 2}, "sunlight_absorbed_by_an_opaque_piece_percent": 49, "daylight_through_a_10_nm_film_percent": 20, "width_of_hyperbolic_range_eV": 0.0, "absorption_of_a_small_sphere_in_water_um2_per_um3": {"400 to 700 nm": 11, "700 to 1350 nm": 4.7}, "mean_interband_ε2_from_800_to_2500_nm": 22}, "ground_state": {"method": "r²SCAN", "program": "dft", "energy_above_hull_meV_per_atom": 79, "magnetic_order": "none"}, "notes_on_the_results": {"notes": ["The free electrons' plasma energy is 2.84 eV (2.6 across c and 3.2 along c). The plasmon is given for light polarised along c, where the crystal conducts best. That polarisation's ε₁ first rises through zero at 0.78 eV, but with an ε₂ of 23 that is too damped to count as a plasmon. The lowest zero that is sharp, or has little loss, is the plasmon at 18.20 eV.", "Up to 8 eV, the mean ε₂ of the transitions between bands has a local peak of 25 at 2.5 eV. For light polarised along c, the ε₂ of the transitions between bands is already over 1 at 0.3 eV, the lowest energy that is looked at, so no onset is given. A clear window, in which it stays under 1 just above the plasmon, is looked for only where the plasmon lies under 5 eV.", "At 633 nm, depending on the polarisation, it reflects 51% across c and 44% along c, a contrast of 7 points.", "The absorption of a small sphere of it in water has no strong, clear peak between 0.5 and 5 eV, but rises to 43 μm² per μm³ by 5 eV. The sphere's plasmon needs ε₁ near −3.5 and a small ε₂.", "From 5.18 eV to 5.97 eV, ε₁ is negative for one polarisation and positive for another, and that is the widest of several such stretches. But to count as hyperbolic it has to be larger in size than ε₂ in both, and no such range is 0.05 eV wide. Within that stretch it comes nearest at 5.52 eV, where ε is 0.70 + 9.5i across c and −0.65 + 9.0i along c."]}, "run_times": {"this_property": ["r²SCAN single point with independent-particle optics (11 atoms, 588 k-points, 160 bands, k·p interpolation between the k-points): 2.2 min on 4 vCPUs (AMD EPYC)."]}}